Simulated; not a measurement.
{"material": "amorphous Hf₀.₈Al₀.₂O₁.₁₆N₀.₅ on InGaAs₂", "family": "amorphous insulators on silicon, germanium and other cubic channels", "design": {"channel": "InGaAs2", "host": "Hf", "guest": "Al", "share": 0.2, "nitrogen": 0.3}, "what": "band alignment of amorphous Hf₀.₈Al₀.₂O₁.₁₆N₀.₅ and InGaAs₂(001), as the mean of 10 stacks", "method": "A stack is periodic, with two abrupt interfaces on InGaAs₂(001), and has no native oxide, interlayer, hydrogen or fixed charge. Both of the channel's faces end in Ga and In. The insulator has just enough extra anions to take the electrons of the faces' cut bonds. The channel is an unstrained, ordered cell of eight atoms, and not a random alloy. The insulator was melted and quenched between the faces by the learned potential PET-MAD, with every mass set to 25 u, under restraints that keep the channel whole, its back bonds free of anions, the anions apart and the film unpolarised. Then r²SCAN relaxed it for up to about eight steps at one k-point, with the channel's inner planes held, and lined up the two sides by the potentials at their atoms. The insulator's edges are medians over 6 cells of the glass alone, which PET-MAD quenched and r²SCAN relaxed. They are from PBE0 with 1/ε∞ of exact exchange, in one snapshot of PET-MAD's zero-point and 300 K vibrations. The channel's edges are HSE06's at r²SCAN's lattice, with the valence edge raised as spin–orbit coupling raises r²SCAN's. The code is our DFT code, but for the channel's lattice and spin–orbit shift and the glass's ε∞, which are VASP's. The optical permittivity is from r²SCAN in VASP.", "check_against_measurements": {"summary": "This method failed its check, against internal photoemission from one group on 12 channels and photoemission from seven groups on silicon. Between channels, a change in the insulator's conduction edge over the channel's valence edge was 0.68 eV off (root mean square), where 0.5 was allowed and predicting no change gives 0.70. A change of insulator was 0.69 eV off for electrons, against 0.64, and 0.87 for holes, against 0.92. Without silica, both were about twice as far off as predicting no change. Against internal photoemission, the conduction edges of insulators other than silica lay 0.5 eV too low on silicon, on average, and 0.5 eV too high on germanium. Barriers for holes were 0.7 eV too high on average, and Al₂O₃'s and HfO₂'s on silicon 0.9 to 2.3 eV too high. Nine of the alloy channels weren't compared, SiGe among them. The channel's gap, which the barrier for electrons subtracts, is unchecked, as are the density, the permittivity and the bonds.", "properties": {}}, "caveats": ["The potential feels no long-range field, and it sets where the ions near the interface end up, and so the interface's dipole. Melting eight pairs again in r²SCAN moved their mean barriers by up to 0.7 eV, and the standard errors leave that out.", "A stack has a gap if r²SCAN gives it over 0.3 eV at its one k-point. The others are averaged in, and the mean is unsound if they are the majority.", "By our own rule, a cell is partly crystallised if its cations' strongest Bragg peak is over half a perfect crystal's. Glassy ones have 0.15 to 0.4 of it, and some lie between.", "The hybrid's gaps of these glasses can miss those of real films by about 2 eV either way. Silica's is 9.9 eV against a measured 8.9 (Afanas'ev and Stesmans, 2000)."], "against_photoemission": "This very pair wasn't compared. In the check's HfO₂ on InGaAs₂, the insulator's conduction edge over the channel's valence edge is within 0.1 eV of one group's measured value, and the barrier for holes is 0.55 eV above what follows from that group's gap of the insulator. Nitrogen moves the valence edge, and this design may miss by another amount.", "percent_of_stacks_with_a_gap": 100.0, "channel_gap_ev": 0.52, "values": {"electron_barrier_ev": 2.188, "hole_barrier_ev": 1.612, "insulator_gap_ev": 4.319, "density_g_cm3": 8.576, "optical_permittivity": 4.804}, "standard_errors_of_sampling": {"electron_barrier_ev": 0.111, "hole_barrier_ev": 0.082, "insulator_gap_ev": 0.109, "density_g_cm3": 0.084, "optical_permittivity": 0.059}, "standard_deviation_between_stacks_ev": 0.217, "with_the_glass_edges_from": {"r2scan": {"electron_barrier_ev": 1.809, "hole_barrier_ev": 0.985}, "hse06": {"electron_barrier_ev": 2.119, "hole_barrier_ev": 1.523}, "dielectric_dependent_pbe0_at_rest": {"electron_barrier_ev": 2.335, "hole_barrier_ev": 1.709}}, "partly_crystallised_but_counted_with_the_rest": {"stacks": "0 of 10", "cells_of_the_glass": "0 of 6"}, "definitions": "The barrier for holes is the channel's valence edge less the insulator's, and that for electrons is the insulator's conduction edge less the channel's. By our own rule, the glass's valence edge passes over one filled level for every 20 anions, which in oxides usually puts it 0.2 to 0.7 eV under the highest, and with nitrogen can put it further. Its conduction edge passes over up to as many empty levels that are spread over fewer than ten atoms.", "run_times": ["r²SCAN and HSE06 on the channel's crystal in our DFT code (8 atoms): 279 s on 16 vCPUs (AMD EPYC).", "melt, quench and vibrations of the glass with PET-MAD, 6 runs (106 atoms): 945 to 2,847 s each on 4 vCPUs (AMD EPYC, Intel Xeon).", "r²SCAN relaxation of the glass in our DFT code, 6 runs (106 atoms): 215 to 670 s each on 16 vCPUs (AMD EPYC, Intel Xeon).", "levels of the glass in our DFT code, once with HSE06 and twice with dielectric-dependent PBE0, 6 runs (106 atoms): 436 to 1,176 s each on 16 vCPUs (AMD EPYC, Intel Xeon).", "melt and quench of the insulator on the channel with PET-MAD, 10 runs (247 atoms): 934 to 1,339 s each on 16 vCPUs (AMD EPYC).", "r²SCAN relaxation of the stack in our DFT code, 10 runs (247 atoms): 540 to 1,476 s each on 16 vCPUs (Intel Xeon)."]}